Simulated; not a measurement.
{"formula": "NiSn2", "space_group": "Fm-3m", "property": "relaxed structure and formation energy", "method": {"name": "r²SCAN", "program": "dft", "known_error": "On alloys and other crystals with few anions or none in our tests, it missed measured formation enthalpies by 0.05 eV per atom and volumes by 1.5% on average. Its competing phases and elements may have used one too. Put on one zero, their energies agreed within 0.13 meV per atom in nine of ten, but about one magnetic run in fifty ended in another state."}, "notes": ["A learned potential took the relaxation's first steps, and DFT finished it. No distortion of lower symmetry was looked for, except any that an order of spins or orbitals brings, so the crystal may be unstable against one.", "The values with spin–orbit coupling rest on a further run, with no atom moved. All the others leave it out.", "The hull is built from a list of measured and predicted phases of these elements, in the same method. Most of those were relaxed by a learned potential and then loosely by DFT, which in a few left the potential's cell as it was.", "In our tests the cohesive energies of 22 transition metals missed by 0.4 eV per atom on average, and a compound carries its elements' errors in proportion.", "The states at the Fermi level are averaged over about 0.1 eV.", "The formation energy is relative to ferromagnetic fcc Ni and grey Sn.", "r²SCAN puts grey tin, the reference for Sn, about 0.1 eV per atom too far below white tin, the metal (against the real difference in Mehl et al., arXiv:2010.07168). So a metal's formation energy can be about 0.1 eV too high for each Sn atom, as our fit to measured intermetallics also finds, with a wide scatter. That changes its energy above the hull only where elemental Sn is a competing phase."], "structure": {"cell": {"a": 6.222}, "sites": [["Ni", "4a", 0, 0, 0], ["Sn", "8c", 0.25, 0.25, 0.25]], "relaxed_in": "r²SCAN", "before_relaxation": {"source": "a calculated one from the Alexandria database", "space_group": "Fm-3m", "cell": {"a": 6.297}, "sites": [["Ni", "4a", 0, 0, 0], ["Sn", "8c", 0.25, 0.25, 0.25]]}}, "values": {"formation_energy_eV_per_atom": -0.129, "energy_above_hull_meV_per_atom": 11, "cohesive_energy_eV_per_atom": 3.85, "band_gap_eV": 0.0, "states_at_fermi_level_per_eV_per_atom": 0.37, "unenhanced_sommerfeld_coefficient_mJ_per_K2_per_mol_of_atoms": 0.86, "density_g_per_cm3": 8.17, "volume_Å3_per_atom": 20.07, "magnetic_order": "none", "formation_energy_with_spin_orbit_eV_per_atom": -0.125, "band_gap_with_spin_orbit_eV": 0.0, "states_at_fermi_level_with_spin_orbit_per_eV_per_atom": 0.37, "dimensions_of_bonding": 3, "is_polar": false, "nearest_neighbours_Å": {"Ni–Sn": 2.69}, "neighbours": {"Ni": "8 Sn at 2.69 Å [cube]", "Sn": "4 Ni at 2.69 Å and 6 Sn at 3.11 Å"}, "lowest_mixture_of_other_formulas": [{"formula": "NiSn", "space_group": "P6_3/mmc", "share_of_atoms": 0.667, "formation_energy_eV_per_atom": -0.21}, {"formula": "Sn", "share_of_atoms": 0.333}], "energy_above_that_mixture_meV_per_atom": 11}, "notes_on_the_results": {"notes": ["Learned potentials relaxed some other structures of this formula and put them higher, and DFT didn't calculate them, so one may still be lower. The nearest are in space groups I4_1/acd and I4/mcm, and are estimated to lie about 45 and 105 meV per atom higher.", "The relaxed crystal is itself among the listed phases, one built by analogy with a form of PtSn₂.", "No lower state came from starting with parallel spins."]}, "run_times": {"relaxation_and_ground_state": ["The learned potential PET-OMat, first guess at the structure, which DFT may not use (3 atoms): 7 s on 4 vCPUs (AMD EPYC).", "r²SCAN single point, 4 runs (3 atoms): from 4 s (8×8×8 k-mesh, light settings) to 5 s (8×8×8 k-mesh, spin-polarised, light settings) on 4 vCPUs (AMD EPYC), summing to 19 s.", "r²SCAN relaxation, 2 runs (3 atoms): 6 s (9×9×9 k-mesh, 5 steps) and 9 s (15×15×15 k-mesh, 4 steps) on 4 vCPUs (AMD EPYC).", "r²SCAN single point with band energies (3 atoms, 9×9×9 k-mesh, bands at 132 k-points): 7 s on 4 vCPUs (AMD EPYC).", "r²SCAN single point with density of states (3 atoms, 13×13×13 k-mesh): 6 s on 4 vCPUs (AMD EPYC).", "r²SCAN+SOC single point with density of states (3 atoms, 13×13×13 k-mesh): 8 s on 16 vCPUs (AMD EPYC).", "Together these used 5.7 vCPU-minutes."]}}